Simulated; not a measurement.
{"formula": "Na2FeU2(C2O4)6·4H2O", "space_group": "P-1", "property": "electric field gradients and quadrupole couplings", "method": {"name": "r²SCAN+U (U = 2.5 eV on Fe and 1 eV on uranium)", "program": "dft", "known_error": "In our tests on 74 crystals, none a known magnet or with a U, 83 quadrupole couplings lay typically 10% from the measured ones, but small ones can be far off, and in four salts with nearly degenerate d orbitals Fe's Mössbauer splittings were mostly 1.6 to 3 times too large."}, "notes": ["The gradients are for atoms at rest. Vzz is the tensor's principal value of largest size. A coupling is the size of eQVzz/h, for the isotope's tabulated quadrupole moment Q (Stone, IAEA, INDC(NDS)-0833, 2021). A site's number counts its element's sites in the structure's order.", "Spin–orbit coupling is left out, which can move the gradients at and beside U. In our tests it moved some heavy elements' by next to nothing, and Bi's in Bi₂Se₃ by over half.", "The gradients are those of the magnetic state, whose order, uneven filling of the orbitals or slight distortion can give a site a gradient or an asymmetry that the structure's symmetry forbids. Where it makes a site's atoms differ, the largest is given. An NQR line leaves out the hyperfine field of that order, which would split it.", "Our tests had no ²H. Where water or a CH₃, NH₃ or NH₄ group turns, a measured coupling is an average, and can be far smaller.", "The remaining notes are on the crystal's structure and ground state.", "The ground state's moments on uranium are the spins alone, without the orbital moments that spin–orbit coupling brings. The real moments on uranium, and their order, may be quite different, or they may vanish.", "In our tests on oxides, the gap in r²SCAN with a U missed measured ones by 0.5 eV on average, and was about as often too wide as too narrow.", "r²SCAN+U can choose the wrong magnetic order, or give one to a crystal that really has none."], "caution": "Some of these results are doubtful; see the notes after them.", "structure": {"cell": {"a": 6.466, "b": 7.844, "c": 12.797, "alpha": 75.95, "beta": 84.95, "gamma": 68.62}, "sites": [["Na", "2i", 0.2525, 0.8333, 0.2883], ["Fe", "1a", 0, 0, 0], ["U", "2i", 0.2651, 0.3361, 0.3026], ["H", "2i", 0.1573, 0.1999, 0.8241], ["H", "2i", 0.2468, 0.9889, 0.8126], ["H", "2i", 0.325, 0.0524, 0.0995], ["H", "2i", 0.4238, 0.8481, 0.0766], ["C", "2i", 0.0257, 0.5905, 0.4787], ["C", "2i", 0.1883, 0.7541, 0.7266], ["C", "2i", 0.1999, 0.5859, 0.0576], ["C", "2i", 0.2817, 0.5478, 0.72], ["C", "2i", 0.308, 0.3835, 0.0412], ["C", "2i", 0.473, 0.9311, 0.4748], ["O", "2i", 0.0185, 0.1679, 0.2719], ["O", "2i", 0.043, 0.2861, 0.4681], ["O", "2i", 0.1353, 0.5989, 0.3925], ["O", "2i", 0.1374, 0.7204, 0.9788], ["O", "2i", 0.1445, 0.468, 0.7243], ["O", "2i", 0.1905, 0.0708, 0.8637], ["O", "2i", 0.1825, 0.5973, 0.1555], ["O", "2i", 0.2897, 0.9408, 0.0998], ["O", "2i", 0.3313, 0.2585, 0.1298], ["O", "2i", 0.328, 0.8293, 0.7309], ["O", "2i", 0.3627, 0.3543, 0.9511], ["O", "2i", 0.3879, 0.9971, 0.3819], ["O", "2i", 0.4845, 0.2328, 0.4715], ["O", "2i", 0.4884, 0.4763, 0.7113]], "relaxed_in": "r²SCAN+U (U = 2.5 eV on Fe and 1 eV on uranium)", "starting_structure": "a measured one from the Crystallography Open Database"}, "values": {"sites": {"Na": {"Vzz_1e21_V_per_m2": 1.05, "asymmetry": 0.68, "Vzz_axis": "at 66° to its shortest bond (to O)", "isotope": "23Na", "quadrupole_coupling_size_MHz": 2.65, "highest_NQR_line_MHz": 1.42}, "Fe": {"Vzz_1e21_V_per_m2": 20.7, "asymmetry": 0.08}, "U": {"Vzz_1e21_V_per_m2": null}, "H1": {"Vzz_1e21_V_per_m2": 3.93, "asymmetry": 0.12, "isotope": "2H", "quadrupole_coupling_size_MHz": 0.272, "highest_NQR_line_MHz": 0.212}, "H2": {"Vzz_1e21_V_per_m2": 3.31, "asymmetry": 0.14, "isotope": "2H", "quadrupole_coupling_size_MHz": 0.229, "highest_NQR_line_MHz": 0.179}, "H3": {"Vzz_1e21_V_per_m2": 3.4, "asymmetry": 0.09, "isotope": "2H", "quadrupole_coupling_size_MHz": 0.235, "highest_NQR_line_MHz": 0.182}, "H4": {"Vzz_1e21_V_per_m2": 3.25, "asymmetry": 0.11, "isotope": "2H", "quadrupole_coupling_size_MHz": 0.225, "highest_NQR_line_MHz": 0.175}, "C1": {"Vzz_1e21_V_per_m2": 3.62, "asymmetry": 0.31}, "C2": {"Vzz_1e21_V_per_m2": 3.83, "asymmetry": 0.38}, "C3": {"Vzz_1e21_V_per_m2": 3.52, "asymmetry": 0.46}, "C4": {"Vzz_1e21_V_per_m2": 3.64, "asymmetry": 0.27}, "C5": {"Vzz_1e21_V_per_m2": 3.54, "asymmetry": 0.5}, "C6": {"Vzz_1e21_V_per_m2": 3.64, "asymmetry": 0.32}, "O1": {"Vzz_1e21_V_per_m2": -11.0, "asymmetry": 0.67, "isotope": "17O", "quadrupole_coupling_size_MHz": 6.78, "highest_NQR_line_MHz": 1.89}, "O2": {"Vzz_1e21_V_per_m2": -11.5, "asymmetry": 0.57, "isotope": "17O", "quadrupole_coupling_size_MHz": 7.09, "highest_NQR_line_MHz": 2.01}, "O3": {"Vzz_1e21_V_per_m2": -10.6, "asymmetry": 0.82, "isotope": "17O", "quadrupole_coupling_size_MHz": 6.56, "highest_NQR_line_MHz": 1.79}, "O4": {"Vzz_1e21_V_per_m2": -12.3, "asymmetry": 0.43, "isotope": "17O", "quadrupole_coupling_size_MHz": 7.58, "highest_NQR_line_MHz": 2.2}, "O5": {"Vzz_1e21_V_per_m2": -11.1, "asymmetry": 0.63, "isotope": "17O", "quadrupole_coupling_size_MHz": 6.89, "highest_NQR_line_MHz": 1.94}, "O6": {"Vzz_1e21_V_per_m2": -14.5, "asymmetry": 0.67, "isotope": "17O", "quadrupole_coupling_size_MHz": 8.96, "highest_NQR_line_MHz": 2.5}, "O7": {"Vzz_1e21_V_per_m2": -10.8, "asymmetry": 0.88, "isotope": "17O", "quadrupole_coupling_size_MHz": 6.71, "highest_NQR_line_MHz": 1.81}, "O8": {"Vzz_1e21_V_per_m2": -12.2, "asymmetry": 0.81, "isotope": "17O", "quadrupole_coupling_size_MHz": 7.58, "highest_NQR_line_MHz": 2.07}, "O9": {"Vzz_1e21_V_per_m2": 10.3, "asymmetry": 0.92, "isotope": "17O", "quadrupole_coupling_size_MHz": 6.39, "highest_NQR_line_MHz": 1.71}, "O10": {"Vzz_1e21_V_per_m2": -10.7, "asymmetry": 0.75, "isotope": "17O", "quadrupole_coupling_size_MHz": 6.6, "highest_NQR_line_MHz": 1.82}, "O11": {"Vzz_1e21_V_per_m2": -13.8, "asymmetry": 0.14, "isotope": "17O", "quadrupole_coupling_size_MHz": 8.56, "highest_NQR_line_MHz": 2.56}, "O12": {"Vzz_1e21_V_per_m2": -10.7, "asymmetry": 0.83, "isotope": "17O", "quadrupole_coupling_size_MHz": 6.6, "highest_NQR_line_MHz": 1.8}, "O13": {"Vzz_1e21_V_per_m2": -11.6, "asymmetry": 0.52, "isotope": "17O", "quadrupole_coupling_size_MHz": 7.21, "highest_NQR_line_MHz": 2.06}, "O14": {"Vzz_1e21_V_per_m2": -10.8, "asymmetry": 0.73, "isotope": "17O", "quadrupole_coupling_size_MHz": 6.68, "highest_NQR_line_MHz": 1.85}}}, "ground_state": {"method": "r²SCAN+U", "program": "dft", "energy_above_hull_meV_per_atom": 45, "magnetic_order": "ferromagnetic", "kind_of_order_is_decided_in_this_method": false}, "notes_on_the_results": {"notes": ["In 10²¹ V/m², Vzz comes out as +14.7 (asymmetry 0.34) at U. That isn't given as a value, since the f shell may be partly filled, and this calculation can't be relied on for which of its orbitals are filled.", "Where the asymmetry is near 1, Vzz's sign and axis say little.", "The remaining notes are on the crystal's structure and ground state.", "The magnetic order is undecided, since the lowest states are too close to rank with confidence.", "The electrons with a U may settle in several states, and this is the lowest that a search found in this cell."]}, "run_times": {"this_property": ["r²SCAN+U single point with electric field gradients (53 atoms, 96 k-points, spin-polarised): 3.7 min on 16 vCPUs (AMD EPYC)."]}}